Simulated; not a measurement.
{"formula": "GaAlN2", "space_group": "P-4m2", "property": "point defect", "of": {"defect": "Si on Al's site"}, "method": {"name": "HSE06 supercell at one k-point, with the atoms held where r²SCAN left them after a search in PBEsol, and corrected for its size", "program": "VASP 6.6.1, with our DFT code for the band gap and the permittivities, and pydefect 0.10.1 for the correction"}, "notes": ["Charges from +1 to −1 were calculated, in a supercell of 72 atoms whose images lie 9.9 Å apart. There, at one mean-value k-point, away from Γ, VASP relaxed ten defect structures with PBEsol, and then, with r²SCAN, the best at each charge that the defect held. A relaxation stops, often at its first step in the second functional, once it is predicted to gain under 4 meV more in the first or 8 meV in the second, and that gain is counted. One that runs out of steps may have up to 50 meV left. The size correction (after Kumagai and Oba) uses a static permittivity of 8.8 to 8.9 by axis.", "Only the nearest neighbours are listed, so longer bonds may be left out.", "The remaining notes are on the crystal's structure and ground state.", "The gap in r²SCAN is typically 20 to 30% too narrow, by our tests."], "caution": "Some of these results are doubtful; see the notes after them.", "values": {"host_band_gap_eV": 4.17, "stable_charges": [1, 0], "transition_levels": [{"charges": "+1/0", "above_valence_band_eV": 4.12, "below_conduction_band_eV": 0.05, "kind": "shallow donor"}]}, "structure": {"cell": {"a": 3.139, "c": 4.423}, "sites": [["Ga", "1a", 0, 0, 0], ["Al", "1c", 0.5, 0.5, 0.5], ["N", "2g", 0, 0.5, 0.2609]], "relaxed_in": "r²SCAN", "starting_structure": "a calculated one from the Open Quantum Materials Database"}, "ground_state": {"method": "r²SCAN", "program": "our DFT code", "energy_above_hull_meV_per_atom": 16, "magnetic_order": "none"}, "notes_on_the_results": {"notes": ["VASP then ran HSE06 on two of the defect's structures and on the perfect cell, with the atoms held. Those are the states that were stable in r²SCAN or might become so, and the hybrid hasn't tested any other charge. The valence-band top is the perfect cell's highest level, moved by r²SCAN's step from its k-point to the true top, and the gap of 4.2 eV is HSE06's by our DFT code.", "As the Fermi level rises through the gap, the defect's charge goes from +1 to 0. (+1/0) is shallow: no deeper state of its electron was found, and a hydrogen-like model with a calculated band mass of 0.27 free-electron masses binds it by roughly 0.046 eV. No negative state was found to be stable in the gap.", "Counting from the valence-band top, the study from r²SCAN's energies, in the same gap, has (+1/0) shallow, about 0.046 eV from the conduction-band bottom by a hydrogen-like model.", "At a charge of +1, it has 4 N at 1.78 Å, where Al had 4 N at 1.89 Å.", "In HSE06 some of the charge is in a band at a charge of 0, so that state is left out.", "At a charge of −1 the extra electrons spread widely from each of the search's usual starting structures that settled in PBEsol, whose conduction band lies too low. So three distorted starting structures were relaxed again at a k-point where that band lies 0.86 eV higher. The lowest structure that kept those electrons localised was relaxed in r²SCAN at the usual k-point, and kept them there too.", "These further numbers aren't settled. A state at a charge of 0 isn't counted, since some of the charge is in a band. If it is counted, then by HSE06's own states, at +1 and 0, (+1/0) lies 0.47 eV inside the conduction band. The energy of so spread an electron depends on the cell. At its one k-point, the perfect crystal's lowest empty level lies 0.93 eV above the conduction-band bottom, and the electron gains up to 0.17 eV by exchange with itself.", "A shallow level's depth isn't the hybrid's own, since the model takes its mass and permittivity from the study in r²SCAN. HSE06 often makes so wide a gap too narrow, by a few tenths of an eV or, in the widest, by over 2 eV, so levels may lie further from one edge or both than is given, and one just inside the true gap may be missed.", "The remaining notes are on the crystal's structure and ground state.", "Another structure of this formula, one from the Materials Project in space group P3m1, lies 8 meV per atom below the crystal."], "on_the_method": {"known_error": "Twenty donors' levels were 0.13 eV from measured ones on average, but the eight deeper than 0.1 eV were 0.3 off and the worst 1.2."}}, "run_times": {"this_property": ["Our DFT code, r²SCAN single point (4 atoms, 192 k-points): 4 s on 4 vCPUs (Intel Xeon).", "Our DFT code, HSE06 single point with band energies (4 atoms, 108 k-points, bands at 1 k-point): 6 s on 16 vCPUs (Intel Xeon).", "Our DFT code, r²SCAN single point with band energies (4 atoms, 567 k-points, bands at 4 k-points): 5 s on 4 vCPUs (Intel Xeon).", "Our DFT code, r²SCAN DFPT Γ-point phonons, permittivity and Born charges with their ground state (4 atoms, 192 k-points, further k-points of its own for the field's response): 11 s on 4 vCPUs (AMD EPYC).", "pydefect, finite-size charge corrections, 11 runs: 2 s each on 4 vCPUs (AMD EPYC), summing to 22 s.", "Its runs, timed or not, include those on the perfect crystal, and the semilocal search for the defect's structures."]}}